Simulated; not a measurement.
{"formula": "NaNd(SO4)2", "space_group": "P-1", "property": "effective masses", "method": {"name": "r²SCAN without spin–orbit coupling or phonons, as the bare bands' conductivity masses, averaged over each edge's carriers at 300 K", "program": "Our DFT code and BoltzTraP2 26.3.1"}, "notes": ["A carrier's mass is the harmonic mean over directions.", "The distance to the next band is the least at one k-point, among the states within 0.1 eV of the edge.", "Real 4f levels, which are left out, can lie within the gap, and then take the place of a band edge.", "Coordinates of k are in the reciprocal axes of the conventional cell.", "The remaining notes are on the crystal's structure and ground state.", "Nd is calculated as trivalent, with its 4f electrons held in the core, so their moment and levels are left out. Its PAW file is pslibrary's, regenerated with an added f projector that was set by agreement with VASP.", "The gap in r²SCAN is usually too narrow, but the 4f levels that are left out, above all Pr's and Tb's, can really lie inside a wide gap, and make the real one narrower still."], "caution": "Some of these results are doubtful; see the notes after them.", "values": {"electron_mass_mₑ": 2.4, "electron_masses_by_direction_mₑ": {"at 25° from a": 1.8, "at 20° from [101]": 2.2, "at 21° from the normal to the ac plane": 3.8}, "electron_density_of_states_mass_mₑ": 2.2, "effective_density_of_conduction_states_at_300_K_per_cm3": 8.4e+19, "conduction_bottom_at": "zone-boundary point k = (0, 0.5, −0.5)", "distance_to_the_next_conduction_band_eV": 0.1, "hole_mass_mₑ": 8.1, "hole_masses_by_direction_mₑ": {"at 6° from the normal to the ab plane": 3.7, "at 11° from [110]": 12, "at 17° from [1−10]": 45}, "hole_density_of_states_mass_mₑ": 8.1, "effective_density_of_valence_states_at_300_K_per_cm3": 5.7e+20, "valence_top_at": "zone-boundary point k = (0.5, −0.5, 0)", "distance_to_the_next_valence_band_eV": 0.13}, "structure": {"cell": {"a": 6.313, "b": 6.952, "c": 7.123, "alpha": 99.05, "beta": 96.35, "gamma": 90.7}, "sites": [["Na", "2i", 0.0595, 0.193, 0.2876], ["Nd", "2i", 0.3618, 0.6947, 0.2048], ["S", "2i", 0.1323, 0.3177, 0.7856], ["S", "2i", 0.4361, 0.7873, 0.7144], ["O", "2i", 0.0023, 0.1608, 0.8406], ["O", "2i", 0.0175, 0.5268, 0.2494], ["O", "2i", 0.247, 0.2458, 0.621], ["O", "2i", 0.2856, 0.7927, 0.5404], ["O", "2i", 0.3026, 0.393, 0.9445], ["O", "2i", 0.3115, 0.794, 0.879], ["O", "2i", 0.4108, 0.0446, 0.2535], ["O", "2i", 0.4399, 0.391, 0.3126]], "relaxed_in": "r²SCAN", "starting_structure": "a measured one from the Crystallography Open Database"}, "ground_state": {"method": "r²SCAN", "program": "our DFT code", "energy_above_hull_meV_per_atom": 0, "magnetic_order_without_4f_moments": "none"}, "notes_on_the_results": {"on_the_method": {"known_error": "We have no test on bands as narrow as its holes', whose masses depend strongly on the functional, and whose real carriers often hop as small polarons."}}, "run_times": {"this_property": ["Our DFT code, r²SCAN single point with band energies, 4 runs (24 atoms, 36 k-points): from 15 s (bands at 306 k-points) to 21 s (bands at 320 k-points) on 16 vCPUs (AMD EPYC), summing to 71 s.", "BoltzTraP2, band interpolation and Boltzmann transport (24 atoms, 8 bands, 366 irreducible k-points): 3 s on 4 vCPUs (AMD EPYC).", "Together these used 19 vCPU-minutes."]}}